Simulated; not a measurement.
{"formula": "Y2PdAu", "space_group": "Amm2", "property": "electric field gradients and quadrupole couplings", "method": {"name": "r²SCAN", "program": "our DFT code", "known_error": "These runs use's own PAW data, which differ from the ground state's."}, "notes": ["The gradients are for atoms at rest. Vzz is the tensor's principal value of largest size. A coupling is the size of eQVzz/h, for the isotope's tabulated quadrupole moment Q (Stone, IAEA, INDC(NDS)-0833, 2021). A site's number counts its element's sites in the structure's order.", "Spin–orbit coupling is left out, which can move the gradients at and beside Au. In our tests it moved some heavy elements' by next to nothing, and Bi's in Bi₂Se₃ by over half."], "caution": "Some of these results are doubtful; see the notes after them.", "values": {"sites": {"Y1": {"Vzz_1e21_V_per_m2": -1.3, "asymmetry": 0.86}, "Y2": {"Vzz_1e21_V_per_m2": -1.44, "asymmetry": 0.23}, "Pd": {"Vzz_1e21_V_per_m2": -6.18, "asymmetry": 0.16, "isotope": "105Pd", "quadrupole_coupling_size_MHz": 98.6, "highest_NQR_line_MHz": 29.4}, "Au": {"Vzz_1e21_V_per_m2": -18.9, "asymmetry": 0.59, "Vzz_axis": "along a", "isotope": "197Au", "quadrupole_coupling_size_MHz": 250, "highest_NQR_line_MHz": 132}}}, "structure": {"cell": {"a": 4.624, "b": 3.767, "c": 10.613}, "sites": [["Y", "2a", 0, 0, 0], ["Y", "2b", 0.5, 0, 0.2756], ["Pd", "2a", 0, 0, 0.7244], ["Au", "2b", 0.5, 0, 0.554]], "relaxed_in": "r²SCAN", "starting_structure": "a calculated one from the Open Quantum Materials Database"}, "ground_state": {"method": "r²SCAN", "program": "our DFT code", "energy_above_hull_meV_per_atom": 0, "magnetic_order": "none"}, "notes_on_the_results": {"notes": ["By Löwdin's projections in our DFT code, Au's d orbitals hold 9.57 electrons, and dxy + dx²−y² − (dxz + dyz)/2 − dz² is +0.01, with z along the axis of Vzz. These counts move charge from anions to cations, so they compare only between sites with like neighbours, and to about 0.03 electron. A positive imbalance makes Vzz more positive, but uneven p orbitals, which aren't counted, often outweigh it.", "The gradient at Pd is what is left of large parts that cancel. In our repeats of gradients over 0.3 × 10²¹ V/m² that passed our other checks, our DFT code's and VASP's sizes differed by over a quarter at 3 of 36 sites of Pd.", "The gradient at Au is less sure than the known error says. Those of linear gold(I) were 11 to 38% too small, and those of square-planar gold(III) up to 1.9 mm/s off, most of all where the measured one is near zero.", "At Y1, Y2 and Pd, a coarser mesh of k-points may change the gradient by up to a quarter, or by 0.04 × 10²¹ V/m² where it is small.", "Where the asymmetry is near 1, Vzz's sign and axis say little."]}, "run_times": {"this_property": ["Our DFT code, r²SCAN single point with electric field gradients (4 atoms, 11,232 k-points): 37 s on 16 vCPUs (Intel Xeon).", "Our DFT code, r²SCAN single point with electric field gradients on a coarser k-mesh as a check (4 atoms, 4,224 k-points): 64 s on 4 vCPUs (Intel Xeon).", "Our DFT code, r²SCAN single point (4 atoms, 2,352 k-points): 45 s on 4 vCPUs (AMD EPYC).", "Together these used 17 vCPU-minutes."]}}